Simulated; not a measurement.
{"formula": "SrAu2S4", "space_group": "I4_1/a", "property": "electric field gradients and quadrupole couplings", "method": {"name": "r²SCAN", "program": "dft", "known_error": "These runs use's own PAW data, which differ from the ground state's."}, "notes": ["The gradients are for atoms at rest. Vzz is the tensor's principal value of largest size. A coupling is the size of eQVzz/h, for the isotope's tabulated quadrupole moment Q (Stone, IAEA, INDC(NDS)-0833, 2021).", "Spin–orbit coupling is left out, which can move the gradients at and beside Au. In our tests it moved some heavy elements' by next to nothing, and Bi's in Bi₂Se₃ by over half."], "structure": {"origin_choice": 2, "cell": {"a": 7.261, "c": 12.067}, "sites": [["Sr", "4a", 0, 0.25, 0.125], ["Au", "8d", 0, 0, 0.5], ["S", "16f", 0.1467, 0.0317, 0.3251]], "relaxed_in": "r²SCAN", "starting_structure": "a guess, made by putting other elements into another crystal's structure, and relaxing or resizing it with learned potentials"}, "values": {"sites": {"Sr": {"Vzz_1e21_V_per_m2": 0.9, "asymmetry": 0.0, "isotope": "87Sr", "quadrupole_coupling_size_MHz": 6.62, "highest_NQR_line_MHz": 1.1}, "Au": {"Vzz_1e21_V_per_m2": 24.5, "asymmetry": 0.23, "Vzz_axis": "at right angles to c", "isotope": "197Au", "quadrupole_coupling_size_MHz": 324, "highest_NQR_line_MHz": 164}, "S": {"Vzz_1e21_V_per_m2": -17.8, "asymmetry": 0.72, "isotope": "33S", "quadrupole_coupling_size_MHz": 29.9, "highest_NQR_line_MHz": 16.2}}}, "ground_state": {"method": "r²SCAN", "program": "dft", "energy_above_hull_meV_per_atom": 0, "magnetic_order": "none"}, "notes_on_the_results": {"notes": ["By Löwdin's projections in the DFT code, Au's d orbitals hold 9.36 electrons, and dxy + dx²−y² − (dxz + dyz)/2 − dz² is −0.44, with z along the axis of Vzz. These counts move charge from anions to cations, so they compare only between sites with like neighbours, and to about 0.03 electron. A positive imbalance makes Vzz more positive, but uneven p orbitals, which aren't counted, often outweigh it.", "The gradient at Au is less sure than the known error says. Those of linear gold(I) were 11 to 38% too small, and those of square-planar gold(III) up to 1.9 mm/s off, most of all where the measured one is near zero.", "The remaining notes are on the crystal's structure and ground state.", "At its size, the gap in r²SCAN is typically 20 to 40% too narrow, by our tests, and can be under half the real one."]}, "run_times": {"this_property": ["r²SCAN single point with electric field gradients (14 atoms, 5×5×5 k-mesh): 17 s on 4 vCPUs (Intel Xeon).", "r²SCAN single point (14 atoms, 5×5×5 k-mesh): 25 s on 4 vCPUs (AMD EPYC).", "Together these used 2.8 vCPU-minutes."]}}